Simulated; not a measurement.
{"formula": "Na5PaS5", "space_group": "C2/m", "property": "relaxed structure and formation energy", "method": {"name": "r²SCAN", "program": "dft", "known_error": "On compounds of Pa to Cm in our tests, with or without rVV10, it missed over 50 measured formation enthalpies by 0.07 to 0.08 eV per atom and 147 volumes by 2.2% on average. Its competing phases and elements may have used any of our builds. Put on one zero, their energies agreed within 0.13 meV per atom in nine of ten, but about one magnetic run in fifty ended in another state."}, "notes": ["A learned potential took the relaxation's first steps, and DFT finished it. No distortion of lower symmetry was looked for, except any that an order of spins or orbitals brings, so the crystal may be unstable against one.", "The values with spin–orbit coupling rest on a further run, with no atom moved. All the others leave it out. With Pa to Cm we haven't tested the coupling's effect on the formation energy against measurement, and it can differ much between functionals and between programs.", "The hull is built from a list of measured and predicted phases of these elements, in the same method. Most of those were relaxed by a learned potential and then loosely by DFT, which in a few left the potential's cell as it was.", "In our tests the cohesive energies of Th to Cm missed by up to 1 eV per atom.", "A label such as Na1 counts that element's sites, in the structure's order.", "The formation energy is relative to bcc Na, tetragonal Pa and orthorhombic S₈.", "Our list of phases has no other structure of this formula, so none was compared.", "Few compounds of Pa have been made, so a missing competing phase is likelier than usual.", "Protactinium has no stable isotope, so this crystal is radioactive.", "The gap in r²SCAN is typically 20 to 30% too narrow, by our tests.", "With spin–orbit coupling a gap in r²SCAN is usually too narrow, so it needn't be nearer the real one than the gap without."], "values": {"formation_energy_eV_per_atom": -1.572, "energy_above_hull_meV_per_atom": 11, "cohesive_energy_eV_per_atom": 3.98, "band_gap_eV": 2.16, "gap_is_direct": false, "least_direct_gap_eV": 2.19, "density_g_per_cm3": 3.1, "volume_Å3_per_atom": 24.63, "magnetic_order": "none", "formation_energy_with_spin_orbit_eV_per_atom": -1.578, "band_gap_with_spin_orbit_eV": 1.96, "least_direct_gap_with_spin_orbit_eV": 2.0, "dimensions_of_bonding": 3, "is_polar": false, "nearest_neighbours_Å": {"Pa–S": 2.63, "Na–S": 2.7}, "neighbours": {"Na1": "4 S (2 at 2.70 and 2 at 2.86 Å) [NaS₄ square, angles 83 to 97°]", "Na2 and Na3": "5 S at 2.77 to 3.01 Å [distorted NaS₅ square pyramid]", "Pa": "6 S (2 at 2.63, 2 at 2.64 and 2 at 2.74 Å) [PaS₆ octahedron]", "S1": "2 Pa at 2.74 Å and 4 Na (2 at 2.95 and 2 at 3.01 Å)", "S2 and S3": "1 Pa at 2.63 to 2.64 Å and 5 Na at 2.70 to 2.92 Å"}, "shortest_distances_of_other_pairs_Å": {"Na–Na": 3.62, "Na–Pa": 3.95}, "lowest_mixture_of_other_formulas": [{"formula": "Na3PaS4", "space_group": "P2/c", "share_of_atoms": 0.727, "formation_energy_eV_per_atom": -1.7, "structure_is_by_analogy": true}, {"formula": "Na2S", "space_group": "Fm-3m", "share_of_atoms": 0.273, "formation_energy_eV_per_atom": -1.274, "structure_is_from": "the Materials Project"}], "energy_above_that_mixture_meV_per_atom": 11}, "structure": {"cell": {"a": 13.175, "b": 5.488, "c": 7.899, "beta": 108.44}, "sites": [["Na", "2a", 0, 0, 0], ["Na", "4i", 0.3051, 0, 0.1728], ["Na", "4i", 0.3171, 0, 0.6406], ["Pa", "2c", 0, 0, 0.5], ["S", "2d", 0, 0.5, 0.5], ["S", "4i", 0.1429, 0, 0.3317], ["S", "4i", 0.1531, 0, 0.812]], "relaxed_in": "r²SCAN", "before_relaxation": {"source": "a calculated one from the Open Quantum Materials Database", "space_group": "C2/m", "cell": {"a": 13.274, "b": 5.486, "c": 7.92, "beta": 108.35}, "sites": [["Na", "2a", 0, 0, 0], ["Na", "4i", 0.3047, 0, 0.1734], ["Na", "4i", 0.3165, 0, 0.6392], ["Pa", "2c", 0, 0, 0.5], ["S", "2d", 0, 0.5, 0.5], ["S", "4i", 0.1418, 0, 0.3313], ["S", "4i", 0.152, 0, 0.8106]]}}, "notes_on_the_results": {"notes": ["Through its 4 S, Na1 shares edges with 2 Na and 2 Pa, and corners with 12 Na (Na–S–Na 98 to 177°). Through its 5 S, Na2 shares edges with 6 Na and 2 Pa, and corners with 7 Na (Na–S–Na 94 to 180°) and 2 Pa. Through its 5 S, Na3 shares edges with 5 Na and 3 Pa, and corners with 9 Na (Na–S–Na 94 to 180°). Through its 6 S, Pa shares edges with 12 Na, and corners with 4 Na and 2 Pa (Pa–S–Pa 180°).", "The relaxed crystal is itself among the listed phases, one from OQMD.", "No moments survive from a start with parallel spins.", "The band gap is indirect, from a point near k = (0.66, 0.02, 0.05) to the zone-boundary point k = (0.5, 0.5, 0). The least direct gap lies at the zone-boundary point k = (0.5, 0.5, 0). Here k is in the reciprocal axes of the conventional cell."]}, "run_times": {"relaxation_and_ground_state": ["The learned potential PET-MAD, first guess at the structure, which DFT may not use (11 atoms): 13 s on 4 vCPUs (AMD EPYC).", "r²SCAN single point, 3 runs (11 atoms): from 8 s (30 k-points) to 23 s (180 k-points) on 4 vCPUs (Intel Xeon), summing to 48 s.", "r²SCAN relaxation (11 atoms, 36 k-points, 5 steps): 26 s on 4 vCPUs (Intel Xeon).", "r²SCAN single point with band energies (11 atoms, 36 k-points, bands at 90 k-points): 9 s on 16 vCPUs (AMD EPYC).", "r²SCAN single point with band energies, 2 runs (11 atoms, 36 k-points): 10 s (bands at 15 k-points) and 21 s (bands at 53 k-points) on 4 vCPUs (Intel Xeon).", "r²SCAN+SOC single point with band energies, 2 runs (11 atoms, 30 k-points): 8 s (with a search for the band edges over many further k-points) and 15 s (bands at 12 k-points) on 16 vCPUs (Intel Xeon).", "Together these used 16 vCPU-minutes."]}}